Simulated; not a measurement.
{"formula": "Cu2PdIn", "space_group": "F-43m", "property": "orbital make-up of the electronic states", "method": {"name": "r²SCAN, with Löwdin's projections of the states", "program": "our DFT code", "known_error": "In our tests on 61 crystals, our DFT code and VASP agreed within 0.05 eV on a centre and 1 point on a share nine times in ten, but another choice of orbitals often changes a share by 10 to 60% of itself, and typically moves a centre by 0.1 eV, or by 0.3 for an early metal's d and 0.7 for a metal's p."}, "notes": ["Our DFT code projects the states on free atoms' orbitals, made orthogonal by Löwdin's method, and our own script averages over energy, so counts and shares are approximate.", "A shell's centre is the mean energy of the middle 80% of its filled states, over all its element's atoms, and its marks are the means around their 10% and 90% points. Its count includes its share of the bonds, so a formally empty shell has one too.", "Energies are from the Fermi level, and states are counted down to −12 eV, or −17 for In 5s and In 5p. A shell may have gaps between its marks, so its centre is a mean and needn't be a level. Weight in a distant band can pull a mark far out, and the centre too.", "Densities of states are of both spins, and are converged to about 5%, except beside narrow peaks and in dips. Those at the Fermi level are averaged over about 0.1 eV, so beside a steep edge they take in its tail.", "The rest of the states lies in shells that aren't named, such as most elements' outer s, or in no orbital, as between the atoms. Most metals' empty p shells aren't projected on, so their neighbours' counts and shares take in part of that weight.", "These states are calculated without spin–orbit coupling, which would split In 5p."], "structure": {"cell": {"a": 6.167}, "sites": [["Cu", "4a", 0, 0, 0], ["Cu", "4c", 0.25, 0.25, 0.25], ["Pd", "4b", 0.5, 0.5, 0.5], ["In", "4d", 0.75, 0.75, 0.75]], "relaxed_in": "r²SCAN", "starting_structure": "a calculated one from the Open Quantum Materials Database"}, "values": {"filled_shells": {"Cu 3d": {"electrons_per_atom": 9.8, "centre_eV": -2.9, "lower_mark_eV": -4.1, "upper_mark_eV": -1.9}, "Pd 4d": {"electrons_per_atom": 9.4, "centre_eV": -3.33, "lower_mark_eV": -5.0, "upper_mark_eV": -1.7}, "In 5s": {"electrons_per_atom": 1.2, "centre_eV": -6.57, "lower_mark_eV": -8.7, "upper_mark_eV": -1.8}, "In 5p": {"electrons_per_atom": 2.5, "centre_eV": -3.58, "lower_mark_eV": -6.5, "upper_mark_eV": -0.5}}, "states_at_the_fermi_level_per_eV_per_atom": 0.32, "mean_states_per_eV_per_atom_in_ranges_from_the_fermi_level": {"−1.5 to 0 eV": 0.38, "−0.3 to 0 eV": 0.33, "0 to 0.3 eV": 0.3, "0 to 1.5 eV": 0.26}, "shares_at_the_fermi_level_percent": {"In 5p": 38, "Pd 4d": 18, "Cu 3d": 16, "In 5s": 7, "the rest": 21}, "states_at_the_fermi_level_per_eV_per_atom_of_its_element": {"Cu 3d": 0.1, "Pd 4d": 0.23, "In 5s": 0.085, "In 5p": 0.48}}, "ground_state": {"method": "r²SCAN", "program": "our DFT code", "energy_above_hull_meV_per_atom": 99, "magnetic_order": "none"}, "notes_on_the_results": {"notes": ["Within 1.5 eV of the Fermi level the density of states, per eV and atom and averaged over about 0.1 eV, is highest (0.47) at −1.10 eV. Within 1.5 eV of the Fermi level it is lowest (0.21) at the upper end of that range."]}, "run_times": {"this_property": ["Our DFT code, r²SCAN single point with density of states (4 atoms, 10×10×10 k-mesh, 18×18×18 k-mesh for the density of states): 38 s on 4 vCPUs (Intel Xeon)."]}}